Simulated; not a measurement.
{"material": "amorphous Si₅₁Al₃₄La₁₅ oxynitride with 39% N", "nominal_atomic_percent": {"Al": 13.77, "La": 6.08, "N": 23.2, "O": 36.29, "Si": 20.66}, "how_its_cells_were_made": "The learned potential PET-MAD-S 1.6 cooled 6 melts of about 98 atoms (starting temperature 3700 to 4200 K) at 82 to 92 K/ps, with its pressure corrected to DFT's, to 45% of their starting temperature, and then to 300 K in a few ps. VASP, in r²SCAN+rVV10 without spin, then relaxed each glass's atoms and volume at 0 K. Springs kept the hot anions from pairing. So fast a quench leaves more disorder than a real glass has, and the composition may really crystallise or unmix.", "cell": "Number 1 of 6. One cell's values scatter about the glass's.", "atoms_in_the_cell": {"Al": 13, "La": 6, "N": 23, "O": 36, "Si": 21}, "structure": {"method": "A learned potential's quench, last relaxed in r²SCAN+rVV10 by our DFT code.", "cubic_cell_side_angstrom": 10.812, "positions_angstrom": {"Al": [[2.16, 5.54, 3.27], [8.78, 10.25, 3.65], [4.08, 9.65, 7.36], [7.97, 5.7, 3.98], [0.2, 2.88, 3.92], [1.78, 9.32, 9.68], [3.79, 9.6, 4.67], [7.3, 0.29, 9.22], [2.2, 4.07, 5.34], [0.44, 5.53, 8.45], [6.59, 6.79, 1.22], [1.87, 1.32, 5.5], [2.96, 6.69, 6.32]], "La": [[5.24, 2.18, 5.42], [5.47, 2.15, 0.91], [9.7, 9.81, 0.84], [9.75, 2.83, 10.27], [3.19, 8.13, 1.76], [3.38, 3.78, 8.53]], "N": [[8.12, 6.5, 2.38], [0.97, 1.26, 3.45], [5.15, 8.69, 8.59], [0.05, 3.78, 8.33], [9.64, 6.65, 8.45], [2.49, 1.64, 9.7], [10.41, 9.6, 3.12], [6.79, 8.3, 6.21], [0.22, 1.09, 7.95], [5.18, 8.65, 3.79], [2.19, 6.1, 7.86], [1.26, 5.63, 10.13], [1.12, 10.47, 5.51], [1.87, 3.72, 3.42], [9.12, 9.52, 7.46], [10.8, 9.27, 9.3], [6.21, 5.99, 4.23], [0.81, 2.89, 5.71], [2.35, 10.05, 8.07], [5.68, 8.45, 0.93], [6.72, 3.42, 6.97], [3.04, 8.52, 6.05], [1.47, 6.56, 2.02]], "O": [[7.51, 2.91, 1.64], [8.63, 4.93, 5.39], [7.99, 10.48, 5.14], [4.02, 5.67, 9.8], [9.1, 0.44, 9.67], [9.17, 2.49, 6.49], [4.88, 6.84, 6.37], [9.58, 3.48, 3.21], [2.48, 9.73, 3.41], [3.81, 6.06, 3.19], [10.22, 7.38, 0.63], [5.45, 0.15, 2.28], [4.98, 3.56, 3.26], [4.51, 10.64, 5.94], [6.8, 6.53, 8.32], [3.7, 3.92, 6.16], [7.88, 6.47, 10.67], [0.51, 8.12, 6.92], [8.03, 4.46, 9.15], [5.69, 0.08, 10.17], [2.01, 5.82, 5.07], [6.9, 0.05, 7.51], [7.66, 9.4, 2.52], [10.05, 5.01, 0.86], [7.53, 9.32, 9.93], [7.47, 2.77, 4.46], [2.74, 1.64, 7.05], [2.05, 10.2, 0.4], [8.75, 0.99, 2.83], [7.49, 2.08, 9.41], [2.89, 1.77, 1.52], [3.28, 1.58, 4.31], [5.64, 5.4, 1.54], [2.66, 7.92, 10.15], [0.32, 1.3, 0.58], [5.44, 3.39, 9.46]], "Si": [[10.11, 8.24, 8.04], [7.68, 9.81, 6.54], [0.92, 10.35, 3.79], [10.66, 2.66, 7.13], [2.66, 6.41, 9.49], [8.16, 6.08, 9.03], [8.03, 3.5, 5.91], [2.39, 2.13, 3.04], [1.9, 1.05, 0.34], [9.06, 6.3, 1.07], [5.91, 7.6, 7.53], [5.17, 5.16, 3.09], [6.83, 3.36, 8.64], [1.95, 0.94, 8.28], [0.59, 6.11, 0.73], [8.29, 2.51, 2.99], [5.91, 9.23, 10.15], [1.61, 9.28, 6.57], [6.04, 9.47, 2.43], [10.02, 10.61, 8.49], [5.83, 7.49, 4.95]]}}, "density": {"method": "The volume that VASP's r²SCAN+rVV10 gave after the learned potential's quench.", "known_error": "It was 4% from the measured density (root mean square) in 45 oxide glasses and dense films.", "g_per_cm3": 3.51}, "thermal_conductivity": {"method": "Calculated by the harmonic theory of Allen and Feldman, in r²SCAN+rVV10 without spin, by our plane-wave PAW DFT code. That relaxed the cell's atoms again at its volume, to 0.003 eV/Å, and found its force constants by perturbation theory, at 500 eV and Γ. They were interpolated to 4×4×4 wavevectors, with the long-ranged forces of the Born charges. A mode's diffusivity sums its couplings to the others by the heat flux, and we gave that sum's delta function a Gaussian's standard deviation of 1.5 meV, which is four spacings of the lower half of the modes. The modes have Bose–Einstein statistics, and the structure is frozen at every temperature. Anharmonicity, the long free paths of sound waves, any electrons' heat and a film's interfaces are left out.", "known_error": "It usually reads low, and it failed its check on films. For about 55 bulk oxide glasses at room temperature, it gave a median 0.8 of the measured value, and 0.65 to 1.1 for eight in ten. About a quarter of those were measured as diffusivities, which we multiplied by our own heat capacities. For 19 oxide and nitride films the median was 0.8 too, but that range was 0.5 to 1.6, and it predicted the changes between one laboratory's films no better than assuming none. In–Zn and In–Ga–Zn oxides read 0.45 to 0.75, and no oxide of Hf or Zr could be checked. Other temperatures are nearly unchecked, and the cold values can be much lower still, as Si₃N₄'s was at 100 K.", "at_300_k_w_per_m_k": 0.849, "along_x_y_and_z_at_300_k_w_per_m_k": [0.797, 0.818, 0.934], "by_temperature_w_per_m_k": {"100 K": 0.37, "150 K": 0.545, "200 K": 0.677, "250 K": 0.776, "300 K": 0.849, "400 K": 0.949, "500 K": 1.01, "600 K": 1.05}}, "dielectric_response": {"method": "Perturbation theory in r²SCAN+rVV10 by our DFT code, on a shifted 2×2×2 mesh, with the ions' part from the harmonic modes at Γ. One soft mode can dominate that part in a cell.", "known_error": "These weren't themselves checked against measurements. In 356 oxide cells both constants were a median 2% above those of a method in VASP, whose static constant erred by about 25% against measured oxides. That one was 1.6 to 1.8 times too high for five of nine films with much La or Zr, and only 0.4 to 0.6 of the four highest measured constants, those of Nb₂O₅, SrTa₂O₆, LaLuO₃ and a bismuth borate.", "electronic_dielectric_constant": 3.36, "static_dielectric_constant": 9.88, "mean_born_charges_e": {"Al": 2.63, "La": 4.03, "N": -2.29, "O": -1.98, "Si": 3.12}}, "run_times": ["r²SCAN+rVV10 relaxation, perturbation theory with a field and Allen–Feldman sums in our DFT code (99 atoms): 473 s on 16 vCPUs (AMD EPYC)."]}